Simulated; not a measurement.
{"formula": "RaAl(BO3)F2", "space_group": "P-62c", "property": "band gap", "method": {"name": "HSE06, without phonons or spin–orbit coupling, but for the values that name the coupling", "program": "dft"}, "notes": ["The change that spin–orbit coupling makes to the gap is from HSE06 made self-consistent with it.", "The remaining notes are on the crystal's structure and ground state.", "Nearly all the compounds of Ra from which the hull is built are copies of like elements' compounds, so a missing competing phase is likelier than usual."], "structure": {"cell": {"a": 4.945, "c": 9.661}, "sites": [["Ra", "2a", 0, 0, 0], ["Al", "2c", "1/3", "2/3", 0.25], ["B", "2d", "2/3", "1/3", 0.25], ["O", "6h", 0.3908, 0.054, 0.25], ["F", "4f", "1/3", "2/3", 0.059]], "relaxed_in": "r²SCAN", "starting_structure": "a guess, made by putting other elements into another crystal's structure, with its cell estimated from like compounds, by learned potentials and a fit to DFT's volumes"}, "values": {"band_gap_eV": 7.74, "gap_type": "indirect", "valence_top_at": "H", "conduction_bottom_at": "Γ", "least_direct_gap_eV": 7.86, "least_direct_gap_at": "Γ", "band_gap_with_spin_orbit_eV": 7.7, "least_direct_gap_with_spin_orbit_eV": 7.8}, "ground_state": {"method": "r²SCAN", "program": "dft", "energy_above_hull_meV_per_atom": 0, "band_gap_eV": 6.66, "band_gap_with_spin_orbit_eV": 6.64, "magnetic_order": "none"}, "notes_on_the_results": {"on_the_method": {"known_error": "In our tests on 19 crystals other than halides to which it gave over 6 eV, HSE06 missed the measured gap, mostly an edge of absorption, by 0.65 eV on average, and was usually too narrow."}}, "run_times": {"this_property": ["HSE06 single point with band energies, 2 runs (16 atoms, 32 k-points): 26 s (bands at 1 k-point) and 40 s (bands at 3 k-points) on 16 vCPUs (Intel Xeon).", "HSE06+SOC single point with band energies (16 atoms, 32 k-points, bands at 1 k-point): 7.0 min on 32 vCPUs (Intel Xeon).", "Together these used 4.0 vCPU-hours."]}}